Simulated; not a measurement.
{"formula": "RbLiMgPo2", "space_group": "I-4m2", "property": "relaxed structure and formation energy", "method": {"name": "r²SCAN+rVV10", "program": "our DFT code", "known_error": "On compounds with a large volume per atom in our tests, it missed measured formation enthalpies by 0.06 eV per atom and volumes by 1.7% on average."}, "notes": ["A learned potential took the relaxation's first steps, and DFT finished it. No distortion of lower symmetry was looked for, except any that an order of spins or orbitals brings, so the crystal may be unstable against one.", "The values with spin–orbit coupling rest on a further run, with no atom moved. All the others leave it out. In our tests on six compounds, our DFT code and VASP differed by 0.01 eV per atom on average in the coupling's effect on the formation energy.", "The hull is built from a list of measured and predicted phases of these elements, in the same method. Most of those were relaxed by a learned potential and then loosely by DFT, which in a few left the potential's cell as it was.", "Without spin–orbit coupling, which lowers free atoms of Tl, Pb, Bi and Po, the cohesive energy is too high.", "The density takes Po's mass number as 209.", "Our list of phases has no other structure of this formula, so none was compared.", "Nearly all the compounds of Po from which the hull is built are copies of like elements' compounds, so a missing competing phase is likelier than usual.", "Polonium has no stable isotope, so this crystal is radioactive.", "Without spin–orbit coupling, the gap in r²SCAN+rVV10 of a compound of Pb, Bi or Po can be far wider than the real one, as it is in PbTe and Bi₂Te₃.", "With spin–orbit coupling a gap in r²SCAN+rVV10 is usually too narrow, so it needn't be nearer the real one than the gap without."], "values": {"formation_energy_eV_per_atom": -1.025, "energy_above_hull_meV_per_atom": 0, "cohesive_energy_eV_per_atom": 2.86, "band_gap_eV": 1.87, "gap_is_direct": false, "least_direct_gap_eV": 1.96, "density_g_per_cm3": 5.29, "volume_Å3_per_atom": 33.59, "magnetic_order": "none", "formation_energy_with_spin_orbit_eV_per_atom": -0.936, "band_gap_with_spin_orbit_eV": 1.32, "least_direct_gap_with_spin_orbit_eV": 1.32, "dimensions_of_bonding": 3, "is_polar": false, "nearest_neighbours_Å": {"Li–Po": 2.89, "Mg–Po": 2.89, "Rb–Po": 3.93}, "neighbours": {"Rb": "8 Po at 3.93 Å, 4 Li at 4.51 Å, 4 Mg at 4.51 Å and 4 Rb at 4.66 Å", "Li": "4 Po at 2.89 Å and 4 Mg at 3.30 Å", "Mg": "4 Po at 2.89 Å and 4 Li at 3.30 Å", "Po": "2 Li at 2.89 Å, 2 Mg at 2.89 Å and 4 Rb at 3.93 Å"}, "lowest_mixture_of_other_formulas": [{"formula": "Rb2Mg2Po3", "space_group": "C2/c", "share_of_atoms": 0.7, "formation_energy_eV_per_atom": -0.962, "structure_is_by_analogy": true}, {"formula": "Li2Po", "space_group": "Fm-3m", "share_of_atoms": 0.3, "formation_energy_eV_per_atom": -0.981, "structure_is_by_analogy": true}], "energy_above_that_mixture_meV_per_atom": -57}, "structure": {"cell": {"a": 4.662, "c": 15.455}, "sites": [["Rb", "2a", 0, 0, 0], ["Li", "2c", 0, 0.5, 0.25], ["Mg", "2d", 0, 0.5, 0.75], ["Po", "4e", 0, 0, 0.3611]], "relaxed_in": "r²SCAN+rVV10", "before_relaxation": {"source": "a guess, made by putting other elements into another crystal's structure, with its cell estimated from like compounds, by learned potentials and a fit to DFT's volumes", "space_group": "I-4m2", "cell": {"a": 4.674, "c": 15.609}, "sites": [["Rb", "2a", 0, 0, 0], ["Li", "2c", 0, 0.5, 0.25], ["Mg", "2d", 0, 0.5, 0.75], ["Po", "4e", 0, 0, 0.3597]]}}, "notes_on_the_results": {"notes": ["The formation energy is relative to bcc Rb, bcc Li, hcp Mg and simple cubic Po.", "The relaxed crystal is itself among the listed phases, one built by analogy with a form of RbLiMgTe₂.", "No moments survive from a start with parallel spins.", "The band gap is indirect, from a point near k = (0.14, 0.14, 0) to Γ. At their nearest, the two edges' k-points lie 0.26 Å⁻¹ apart. The least direct gap lies at Γ. Here k is in the reciprocal axes of the conventional cell."]}, "run_times": {"relaxation_and_ground_state": ["The learned potential PET-MAD, first guess at the structure, which DFT may not use (5 atoms): 19 s on 4 vCPUs (AMD EPYC).", "Our DFT code, r²SCAN+rVV10 single point, 3 runs (5 atoms): from 15 s (36 k-points) to 49 s (75 k-points, spin-polarised) on 4 vCPUs (Intel Xeon), summing to 82 s.", "Our DFT code, r²SCAN+rVV10 relaxation (5 atoms, 75 k-points, 9 steps): 2.1 min on 4 vCPUs (Intel Xeon).", "Our DFT code, r²SCAN+rVV10 single point with band energies, 3 runs (5 atoms, 75 k-points): from 14 s (bands at 10 k-points) to 29 s (bands at 55 k-points) on 4 vCPUs (Intel Xeon), summing to 64 s.", "Our DFT code, r²SCAN+rVV10+SOC single point with band energies (5 atoms, 36 k-points, bands at 9 k-points): 54 s on 4 vCPUs (Intel Xeon).", "Our DFT code, r²SCAN+rVV10+SOC single point with band energies (5 atoms, 36 k-points, with a search for the band edges over many further k-points): 60 s on 16 vCPUs (Intel Xeon).", "Together these used 39 vCPU-minutes."]}}